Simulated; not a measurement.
{"formula": "Sr2Ca3Pd4", "space_group": "P2_1/c", "property": "plasma frequency and Fermi velocity", "method": {"name": "r²SCAN", "program": "The DFT code and BoltzTraP2 26.3.1", "known_error": "In our tests on 28 metals, its plasma frequencies missed the measured ones by 13% in the median and were mostly too high, most of all in the magnets Fe and FeSn, at 1.7 and 2.6 times the measured."}, "notes": ["BoltzTraP2 interpolated the bands from 6894 irreducible k-points. The sums over the Fermi surface are at 300 K, without spin–orbit coupling. The plasma frequency is Drude's, unscreened. All electrons are taken to have one mean free path λ, which isn't calculated. Correlations that make electrons heavier are left out."], "values": {"plasma_frequency_eV": 2.52, "rms_fermi_velocity_1e5_m_per_s": 4.1, "resistivity_times_mean_free_path_1e-16_ohm_m2": 33.7, "lowest_plasma_frequency_eV": 2.4, "highest_plasma_frequency_eV": 2.57, "resistivity_times_mean_free_path_along_best_axis_1e-16_ohm_m2": 31.4, "resistivity_times_mean_free_path_along_worst_axis_1e-16_ohm_m2": 37.1}, "structure": {"cell": {"a": 7.96, "b": 7.965, "c": 7.759, "beta": 108.65}, "sites": [["Sr", "4e", 0.306, 0.1765, 0.4282], ["Ca", "2a", 0, 0, 0], ["Ca", "4e", 0.2558, 0.6718, 0.2493], ["Pd", "4e", 0.0017, 0.1239, 0.6227], ["Pd", "4e", 0.4161, 0.5353, 0.6276]], "relaxed_in": "r²SCAN", "starting_structure": "a calculated one from the Alexandria database"}, "ground_state": {"method": "r²SCAN", "program": "dft", "energy_above_hull_meV_per_atom": 0, "magnetic_order": "none"}, "notes_on_the_results": {"notes": ["The plasma frequency is 2.40 eV at 6° from [10−1] and 2.57 across that direction, with a root mean square of 2.52. On their own k-mesh, these sums have 0.37 states per eV and atom at the Fermi level.", "The resistivity times λ is 31.4 × 10⁻¹⁶ Ω m² at 6° from [101], 33.0 along b and 37.1 at 7° from [10−1], with a harmonic mean of 33.7."]}, "run_times": {"this_property": ["r²SCAN single point with band energies, 23 runs (18 atoms, 96 k-points): from 25 s (bands at 52 k-points) to 2.5 min (bands at 766 k-points) on 16 vCPUs (Intel Xeon), summing to 36 min.", "BoltzTraP2, band interpolation and Boltzmann transport, 5 runs (18 atoms, 6 bands): from 2 s (52 irreducible k-points) to 25 s (2,510 irreducible k-points) on 4 vCPUs (Intel Xeon), summing to 36 s.", "BoltzTraP2, band interpolation and Boltzmann transport (18 atoms, 6 bands, 6,894 irreducible k-points): 2.9 min on 32 vCPUs (AMD EPYC).", "Together these used 11 vCPU-hours."]}}